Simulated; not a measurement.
{"formula": "CrV3S6", "space_group": "P-1", "property": "electric field gradients and quadrupole couplings", "method": {"name": "r²SCAN", "program": "dft", "known_error": "In our tests on 74 crystals, none a known magnet or with a U, 83 quadrupole couplings lay typically 10% from the measured ones, but small ones can be far off, and in four salts with nearly degenerate d orbitals Fe's Mössbauer splittings were mostly 1.6 to 3 times too large."}, "notes": ["The gradients are for atoms at rest. Vzz is the tensor's principal value of largest size. A coupling is the size of eQVzz/h, for the isotope's tabulated quadrupole moment Q (Stone, IAEA, INDC(NDS)-0833, 2021). A site's number counts its element's sites in the structure's order.", "The gradients are those of the magnetic state, whose order, uneven filling of the orbitals or slight distortion can give a site a gradient or an asymmetry that the structure's symmetry forbids. Where it makes a site's atoms differ, the largest is given. An NQR line leaves out the hyperfine field of that order, which would split it.", "The remaining notes are on the crystal's structure and ground state.", "Without a U, r²SCAN can turn an insulating sulfide or selenide with moments into a metal, as r²SCAN did GaV₄S₈ in our tests, though most such metals had no gap in HSE06 either.", "r²SCAN can give a metal moments that are too large, or that the real one lacks, and can choose the wrong order."], "caution": "Some of these results are doubtful; see the notes after them.", "structure": {"cell": {"a": 5.856, "b": 5.934, "c": 6.562, "alpha": 90.07, "beta": 115.7, "gamma": 120.33}, "sites": [["Cr", "1a", 0, 0, 0], ["V", "1g", 0, 0.5, 0.5], ["V", "2i", 0.3631, 0.1835, 0.5141], ["S", "2i", 0.1507, 0.9136, 0.739], ["S", "2i", 0.1599, 0.7493, 0.2454], ["S", "2i", 0.5008, 0.5901, 0.7514]], "relaxed_in": "r²SCAN", "starting_structure": "a calculated one from the Alexandria database"}, "values": {"sites": {"Cr": {"Vzz_1e21_V_per_m2": 1.65, "asymmetry": 0.99, "isotope": "53Cr", "quadrupole_coupling_size_MHz": 5.97, "highest_NQR_line_MHz": 3.43}, "V1": {"Vzz_1e21_V_per_m2": 2.71, "asymmetry": 0.41, "Vzz_axis": "at 13° to its shortest bond (to S)", "isotope": "51V", "quadrupole_coupling_size_MHz": 3.4, "highest_NQR_line_MHz": 0.717}, "V2": {"Vzz_1e21_V_per_m2": -4.24, "asymmetry": 0.5, "Vzz_axis": "at 74° to its shortest bond (to S)", "isotope": "51V", "quadrupole_coupling_size_MHz": 5.34, "highest_NQR_line_MHz": 1.11}, "S1": {"Vzz_1e21_V_per_m2": 3.4, "asymmetry": 0.53, "isotope": "33S", "quadrupole_coupling_size_MHz": 5.7, "highest_NQR_line_MHz": 2.98}, "S2": {"Vzz_1e21_V_per_m2": 3.06, "asymmetry": 0.47, "isotope": "33S", "quadrupole_coupling_size_MHz": 5.13, "highest_NQR_line_MHz": 2.66}, "S3": {"Vzz_1e21_V_per_m2": 3.99, "asymmetry": 0.35, "isotope": "33S", "quadrupole_coupling_size_MHz": 6.69, "highest_NQR_line_MHz": 3.41}}}, "ground_state": {"method": "r²SCAN", "program": "dft", "energy_above_hull_meV_per_atom": 39, "magnetic_order": "antiferromagnetic"}, "notes_on_the_results": {"notes": ["By Löwdin's projections, V1's d orbitals hold 3.72 electrons, and dxy + dx²−y² − (dxz + dyz)/2 − dz² is +0.19, with z along the axis of Vzz; V2's d orbitals hold 3.72 electrons, and dxy + dx²−y² − (dxz + dyz)/2 − dz² is −0.36, with z along the axis of Vzz. These counts move charge from anions to cations, so they compare only between sites with like neighbours, and to about 0.03 electron. A positive imbalance makes Vzz more positive, but uneven p orbitals, which aren't counted, often outweigh it.", "At Cr, S1, S2 and S3, a coarser mesh of k-points may change the gradient by up to a quarter, or by 0.04 × 10²¹ V/m² where it is small.", "Where the asymmetry is near 1, Vzz's sign and axis say little.", "The remaining notes are on the crystal's structure and ground state.", "Against the structure on which the magnetic orders were first compared, the lowest one's relaxation strains the crystal by up to 1.8% and shifts atoms by up to 0.13 Å."]}, "run_times": {"this_property": ["r²SCAN single point with electric field gradients, 2 runs (20 atoms, spin-polarised): 2.0 min (280 k-points) and 4.7 min (560 k-points) on 16 vCPUs (AMD EPYC).", "r²SCAN single point (20 atoms, 350 k-points, spin-polarised): 3.2 min on 16 vCPUs (AMD EPYC).", "Together these used 2.6 vCPU-hours."]}}